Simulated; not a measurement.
{"formula": "YAg4", "space_group": "I4/m", "property": "electric field gradients and quadrupole couplings", "method": {"name": "r²SCAN", "program": "dft", "known_error": "In our tests on 74 crystals, 83 quadrupole couplings of various elements lay typically 10% from the measured ones, and within 25% four times in five, though small ones can be far off."}, "notes": ["The gradients are for atoms at rest. Vzz is the tensor's principal value of largest size."], "caution": "Some of these results are doubtful; see the notes after them.", "structure": {"cell": {"a": 6.712, "c": 4.28}, "sites": [["Y", "2a", 0, 0, 0], ["Ag", "8h", 0.1952, 0.4093, 0]], "relaxed_in": "r²SCAN", "starting_structure": "a calculated one from the Open Quantum Materials Database"}, "values": {"sites": {"Y": {"Vzz_1e21_V_per_m2": -3.64, "asymmetry": 0.0}, "Ag": {"Vzz_1e21_V_per_m2": -4.83, "asymmetry": 0.3, "Vzz_axis": "at right angles to c"}}}, "ground_state": {"method": "r²SCAN", "program": "dft", "energy_above_hull_meV_per_atom": 15, "magnetic_order": "none"}, "notes_on_the_results": {"notes": ["By Löwdin's projections, Ag's d orbitals hold 9.81 electrons, and dxy + dx²−y² − (dxz + dyz)/2 − dz² is −0.02, with z along the axis of Vzz. These counts move charge from anions to cations, so they compare only between sites with like neighbours, and to about 0.03 electron. A positive imbalance makes Vzz more positive, but uneven p orbitals, which aren't counted, often outweigh it.", "At Y, a coarser mesh of k-points may change the gradient by up to a quarter, or by 0.04 × 10²¹ V/m² where it is small."]}, "run_times": {"this_property": ["r²SCAN single point with electric field gradients (5 atoms, 4,320 k-points): 12 s on 16 vCPUs (AMD EPYC).", "r²SCAN single point with electric field gradients (5 atoms, 2,048 k-points): 22 s on 4 vCPUs (AMD EPYC).", "r²SCAN single point (5 atoms, 1,215 k-points): 19 s on 4 vCPUs (AMD EPYC).", "Together these used 5.9 vCPU-minutes."]}}